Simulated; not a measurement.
{"formula": "Mg3ZrCd4", "space_group": "P4/mmm", "property": "orbital make-up of the electronic states", "method": {"name": "r²SCAN, with Löwdin's projections of the states", "program": "our DFT code", "known_error": "In our tests on 61 crystals, our DFT code and VASP agreed within 0.05 eV on a centre and 1 point on a share nine times in ten, but another choice of orbitals often changes a share by 10 to 60% of itself, and typically moves a centre by 0.1 eV, or by 0.3 for an early metal's d and 0.7 for a metal's p."}, "notes": ["Our DFT code projects the states on free atoms' orbitals, made orthogonal by Löwdin's method, and our own script averages over energy, so counts and shares are approximate.", "A shell's centre is the mean energy of the middle 80% of its filled states, over all its element's atoms, and its marks are the means around their 10% and 90% points. Its count includes its share of the bonds, so a formally empty shell has one too.", "In our tests against measurement (in arXiv:1505.05245 and arXiv:2007.11150), r²SCAN put the d states of Zn and Cd 1.6 to 3.2 eV too high.", "Energies are from the Fermi level, and states are counted down to −17 eV. A shell may have gaps between its marks, so its centre is a mean and needn't be a level. Weight in a distant band can pull a mark far out, and the centre too.", "Densities of states are of both spins, and are converged to about 5%, except beside narrow peaks and in dips. Those at the Fermi level are averaged over about 0.1 eV, so beside a steep edge they take in its tail."], "caution": "Some of these results are doubtful; see the notes after them.", "structure": {"cell": {"a": 4.726, "c": 7.47}, "sites": [["Mg", "1a", 0, 0, 0], ["Mg", "1b", 0, 0, 0.5], ["Mg", "1c", 0.5, 0.5, 0], ["Zr", "1d", 0.5, 0.5, 0.5], ["Cd", "4i", 0, 0.5, 0.2464]], "relaxed_in": "r²SCAN", "starting_structure": "a calculated one from the Alexandria database"}, "values": {"filled_shells": {"Zr 4d": {"electrons_per_atom": 4.0, "centre_eV": -1.63, "lower_mark_eV": -4.6, "upper_mark_eV": -0.4}, "Cd 4d": {"electrons_per_atom": 10.0, "centre_eV": -9.37, "lower_mark_eV": -9.6, "upper_mark_eV": -9.1}}, "states_at_the_fermi_level_per_eV_per_atom": 0.35, "mean_states_per_eV_per_atom_in_ranges_from_the_fermi_level": {"−1.5 to 0 eV": 0.41, "−0.3 to 0 eV": 0.29, "0 to 0.3 eV": 0.41, "0 to 1.5 eV": 0.5}, "shares_at_the_fermi_level_percent": {"Zr 4d": 40, "Cd 4d": 1, "the rest": 59}, "states_at_the_fermi_level_per_eV_per_atom_of_its_element": {"Zr 4d": 1.12, "Cd 4d": 0.009}}, "ground_state": {"method": "r²SCAN", "program": "our DFT code", "energy_above_hull_meV_per_atom": 4, "magnetic_order": "none"}, "notes_on_the_results": {"notes": ["Within 1.5 eV of the Fermi level the density of states, per eV and atom and averaged over about 0.1 eV, is highest (0.78) at +1.35 eV. Within 1.5 eV of the Fermi level it is lowest (0.27) at −0.25 eV.", "The rest of the states lies in shells that aren't named, such as most elements' outer s, or in no orbital, as between the atoms. At the Fermi level it is so large that the named shells are a poor description. Most metals' empty p shells aren't projected on, so their neighbours' counts and shares take in part of that weight."]}, "run_times": {"this_property": ["Our DFT code, r²SCAN single point with density of states (8 atoms, 320 k-points, 1,764-point k-mesh for the density of states): 10 s on 16 vCPUs (AMD EPYC)."]}}